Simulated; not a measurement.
{"formula": "Mg2NF", "space_group": "R-3m", "property": "orbital make-up of the electronic states", "method": {"name": "r²SCAN, with Löwdin's projections of the states", "program": "our DFT code", "known_error": "In our tests on 61 crystals, our DFT code and VASP agreed within 0.05 eV on a centre and 1 point on a share nine times in ten, but another choice of orbitals often changes a share by 10 to 60% of itself, and typically moves a centre by 0.1 eV, or by 0.3 for an early metal's d and 0.7 for a metal's p."}, "notes": ["Our DFT code projects the states on free atoms' orbitals, made orthogonal by Löwdin's method, and our own script averages over energy, so counts and shares are approximate.", "A shell's centre is the mean energy of the middle 80% of its filled states, over all its element's atoms, and its marks are the means around their 10% and 90% points. Its count includes its share of the bonds, so a formally empty shell has one too.", "What a shell has below the lowest energy that is counted, as in the 2s bands of N, O and F, is left out, so its count can be short.", "Energies are from the valence-band top, and states are counted down to −12 eV. A shell may have gaps between its marks, so its centre is a mean and needn't be a level. Weight in a distant band can pull a mark far out, and the centre too.", "The shares of the highest filled and the lowest empty state are means over any states that are degenerate with them. Those within 0.3 eV can differ, since a flatter band nearby can outweigh that state.", "The remaining notes are on the crystal's structure and ground state.", "The gap in r²SCAN is typically 20 to 30% too narrow, by our tests."], "caution": "Some of these results are doubtful; see the notes after them.", "structure": {"cell": {"a": 3.156, "c": 15.281}, "sites": [["Mg", "6c", 0, 0, 0.2668], ["N", "3a", 0, 0, 0], ["F", "3b", 0, 0, 0.5]], "relaxed_in": "r²SCAN", "starting_structure": "a calculated one from the Alexandria database"}, "values": {"filled_shells": {"N 2p": {"electrons_per_atom": 5.1, "centre_eV": -1.86, "lower_mark_eV": -3.6, "upper_mark_eV": -0.5}, "F 2p": {"electrons_per_atom": 5.8, "centre_eV": -7.09, "lower_mark_eV": -7.8, "upper_mark_eV": -6.4}}, "shares_within_0.3_eV_of_the_valence_band_top_percent": {"N 2p": 96, "the rest": 4}, "shares_within_0.3_eV_of_the_conduction_band_bottom_percent": {"N 2p": 4, "F 2p": 1, "the rest": 95}, "shares_of_the_highest_filled_state_percent": {"N 2p": 97, "the rest": 3}, "shares_of_the_lowest_empty_state_percent": {"the rest": 100}}, "ground_state": {"method": "r²SCAN", "program": "our DFT code", "energy_above_hull_meV_per_atom": 104, "magnetic_order": "none"}, "notes_on_the_results": {"notes": ["The rest of the states lies in shells that aren't named, such as most elements' outer s, or in no orbital, as between the atoms. At the conduction-band bottom it is so large that the named shells are a poor description. Most metals' empty p shells aren't projected on, so their neighbours' counts and shares take in part of that weight.", "The remaining notes are on the crystal's structure and ground state.", "Another structure of this formula, one from the Materials Project in space group I4_1/amd, lies 100 meV per atom below the crystal."]}, "run_times": {"this_property": ["Our DFT code, r²SCAN single point with density of states (4 atoms, 9×9×9 k-mesh, 21×21×21 k-mesh for the density of states): 13 s on 4 vCPUs (Intel Xeon)."]}}